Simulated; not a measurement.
{"formula": "PdAu8Al2", "space_group": "C2/m", "property": "relaxed structure and formation energy", "method": {"name": "r²SCAN", "program": "our DFT code", "known_error": "On alloys and other crystals with few anions or none in our tests, it missed measured formation enthalpies by 0.05 eV per atom and volumes by 1.5% on average. Its competing phases and elements may have used any of our builds. Put on one zero, their energies agreed within 0.13 meV per atom in nine of ten, but about one magnetic run in fifty ended in another state."}, "notes": ["A learned potential took the relaxation's first steps, and DFT finished it. No distortion of lower symmetry was looked for, except any that an order of spins or orbitals brings, so the crystal may be unstable against one.", "The values with spin–orbit coupling rest on a further run, with no atom moved. All the others leave it out. In our tests on six compounds, our DFT code and VASP differed by 0.01 eV per atom on average in the coupling's effect on the formation energy.", "The hull is built from a list of measured and predicted phases of these elements, in the same method. Most of those were relaxed by a learned potential and then loosely by DFT, which in a few left the potential's cell as it was.", "In our tests the cohesive energies of 22 transition metals missed by 0.4 eV per atom on average, and a compound carries its elements' errors in proportion.", "The states at the Fermi level are averaged over about 0.1 eV.", "A label such as Au1 counts that element's sites, in the structure's order.", "The formation energy is relative to fcc Pd (ferromagnetic in r²SCAN, unlike the real metal; the moments lower that metal by about 10 meV per Pd atom), fcc Au and fcc Al.", "Our list of phases has no other structure of this formula, so none was compared."], "structure": {"cell": {"a": 14.27, "b": 4.133, "c": 6.614, "beta": 109.54}, "sites": [["Pd", "2a", 0, 0, 0], ["Au", "4i", 0.1059, 0, 0.4625], ["Au", "4i", 0.179, 0, 0.9232], ["Au", "4i", 0.3518, 0, 0.7862], ["Au", "4i", 0.4555, 0, 0.2711], ["Al", "4i", 0.2786, 0, 0.3426]], "relaxed_in": "r²SCAN", "before_relaxation": {"source": "a calculated one from the Alexandria database", "space_group": "C2/m", "cell": {"a": 14.478, "b": 4.204, "c": 6.611, "beta": 109.8}, "sites": [["Pd", "2a", 0, 0, 0], ["Au", "4i", 0.1037, 0, 0.4631], ["Au", "4i", 0.1785, 0, 0.9261], ["Au", "4i", 0.3479, 0, 0.7795], ["Au", "4i", 0.4567, 0, 0.2671], ["Al", "4i", 0.2819, 0, 0.3426]]}}, "values": {"formation_energy_eV_per_atom": -0.2, "energy_above_hull_meV_per_atom": 66, "cohesive_energy_eV_per_atom": 3.71, "band_gap_eV": 0.0, "states_at_fermi_level_per_eV_per_atom": 0.29, "unenhanced_sommerfeld_coefficient_mJ_per_K2_per_mol_of_atoms": 0.69, "density_g_per_cm3": 15.69, "volume_Å3_per_atom": 16.71, "magnetic_order": "none", "formation_energy_with_spin_orbit_eV_per_atom": -0.211, "band_gap_with_spin_orbit_eV": 0.0, "states_at_fermi_level_with_spin_orbit_per_eV_per_atom": 0.3, "dimensions_of_bonding": 3, "is_polar": false, "nearest_neighbours_Å": {"Au–Al": 2.66, "Pd–Au": 2.77}, "neighbours": {"Pd": "12 Au at 2.77 to 2.96 Å [cuboctahedron]", "Au1": "3 Al (2 at 2.69 and 1 at 2.83 Å), 8 Au at 2.83 to 3.22 Å and 1 Pd at 2.92 Å", "Au2": "3 Al (1 at 2.66 and 2 at 2.90 Å), 1 Pd at 2.77 Å and 8 Au at 2.82 to 2.95 Å [cuboctahedron]", "Au3": "3 Al (2 at 2.72 and 1 at 2.77 Å), 7 Au at 2.83 to 3.05 Å and 2 Pd at 2.96 Å", "Au4": "1 Al at 2.72 Å, 9 Au at 2.82 to 3.05 Å and 2 Pd at 2.94 Å [cuboctahedron]", "Al": "10 Au at 2.66 to 2.90 Å and 2 Al at 3.23 Å [cuboctahedron]"}, "shortest_distances_of_other_pairs_Å": {"Pd–Al": 3.86}, "lowest_mixture_of_other_formulas": [{"formula": "Au4Al", "space_group": "P2_13", "share_of_atoms": 0.455, "formation_energy_eV_per_atom": -0.212, "structure_is_from": "the Materials Project"}, {"formula": "PdAuAl", "space_group": "P-62m", "share_of_atoms": 0.273, "formation_energy_eV_per_atom": -0.622, "structure_is_by_analogy": true}, {"formula": "Au", "share_of_atoms": 0.273}], "energy_above_that_mixture_meV_per_atom": 66}, "notes_on_the_results": {"notes": ["No lower state came from starting with parallel or opposed spins."]}, "run_times": {"relaxation_and_ground_state": ["The learned potential PET-MAD, first guess at the structure, which DFT may not use (11 atoms): 13 s on 4 vCPUs (AMD EPYC).", "Our DFT code, r²SCAN single point, 5 runs (11 atoms): from 14 s (60 k-points, spin-polarised) to 24 s (192 k-points, light settings) on 4 vCPUs, summing to 81 s.", "Our DFT code, r²SCAN single point, 8 runs: from 6 s (11 atoms, 200 k-points, spin-polarised, light settings) to 60 s (22 atoms, 96 k-points, spin-polarised, light settings) on 16 vCPUs, summing to 3.1 min.", "Our DFT code, r²SCAN relaxation, 2 runs (11 atoms, 5 steps): 20 s (225 k-points) and 23 s (512 k-points) on 16 vCPUs.", "Our DFT code, r²SCAN single point with band energies (11 atoms, 270 k-points, bands at 366 k-points): 16 s on 16 vCPUs (AMD EPYC).", "Our DFT code, r²SCAN single point with density of states (11 atoms, 135 k-points, 1,080-point k-mesh for the density of states): 12 s on 16 vCPUs (Intel Xeon).", "Our DFT code, r²SCAN+SOC single point with density of states (11 atoms, 135 k-points, 1,080-point k-mesh for the density of states): 62 s on 16 vCPUs (Intel Xeon).", "Together these used 92 vCPU-minutes."]}}